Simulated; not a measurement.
{"formula": "Rb2UI4Cl2", "space_group": "C2/m", "property": "effective masses", "method": {"name": "r²SCAN+U without spin–orbit coupling or phonons, as the bare bands' conductivity masses, averaged over each edge's carriers at 300 K", "program": "The DFT code and BoltzTraP2 26.3.1", "known_error": "We have no test on magnets or on bands as narrow as its electrons', whose masses depend strongly on the functional and the U, and whose real carriers often hop as small polarons."}, "notes": ["A carrier's mass is the harmonic mean over directions.", "The distance to the next band is the least at one k-point, among the states within 0.1 eV of the edge.", "A density-of-states mass is that of one band with both spins which would hold as many carriers.", "The moments are held in their order, which a real crystal may have lost at 300 K. Another order, even of nearly the same energy, can halve or double a heavy mass.", "Values are capped at 50 mₑ. A heavier mass is only rough, and the interpolation's noise can make it far too light.", "These masses can depend strongly on the U, and with the same U two codes differed by a quarter in one of our tests. Real carriers in such a crystal may hop as small polarons, which are left out.", "In reality an actinide's 5f bands are much changed by spin–orbit coupling and by correlation, which are left out, so the figures for any edge that is made of them are only a rough guide.", "Coordinates of k are in the reciprocal axes of the conventional cell.", "The remaining notes are on the crystal's structure and ground state.", "The ground state's moments on uranium are the spins alone, without the orbital moments that spin–orbit coupling brings. The real moments on uranium, and their order, may be quite different, or they may vanish.", "In our tests on UO₂, CeO₂ and CeF₃, the gap in r²SCAN+U was about 1 to 3 eV too narrow (against the measured gaps in Chen and Kaltsoyannis, J. Phys. Chem. C 126, 11426, 2022; Lukens et al., Chemical Science, 2023; and Itoh et al., Journal of Luminescence, 2009).", "With spin–orbit coupling a gap in r²SCAN+U is usually too narrow, so it needn't be nearer the real one than the gap without.", "r²SCAN+U can choose the wrong magnetic order, or give one to a crystal that really has none."], "caution": "Some of these results are doubtful; see the notes after them.", "values": {"electron_mass_mₑ": 18, "electron_masses_by_direction_mₑ": {"along a": 9.2, "along b": 19, "normal to the ab plane": "over 50"}, "electron_density_of_states_mass_mₑ": 10, "effective_density_of_conduction_states_at_300_K_per_cm3": 7.9e+20, "conduction_bottom_at": "zone-boundary point k = (1, 0, 0)", "distance_to_the_next_conduction_band_of_its_spin_eV": 0.0, "distance_to_the_conduction_bottom_of_the_other_spin_eV": 0.96, "hole_mass_mₑ": 1.6, "hole_masses_by_direction_mₑ": {"along b": 1.3, "at 9° from [101]": 1.4, "at 28° from [10−1]": 2.9}, "hole_density_of_states_mass_mₑ": 0.99, "effective_density_of_valence_states_at_300_K_per_cm3": 2.5e+19, "valence_top_at": "zone-boundary point k = (0, 0, 0.5)", "distance_to_the_next_valence_band_of_its_spin_eV": 0.27, "distance_to_the_valence_top_of_the_other_spin_eV": 0.42}, "structure": {"cell": {"a": 13.318, "b": 8.478, "c": 6.657, "beta": 98.55}, "sites": [["Rb", "4i", 0.3408, 0, 0.7104], ["U", "2a", 0, 0, 0], ["I", "8j", 0.1053, 0.2566, 0.7872], ["Cl", "4i", 0.1492, 0, 0.2943]], "relaxed_in": "r²SCAN+U (U = 1 eV on uranium)", "starting_structure": "a calculated one from the Alexandria database"}, "ground_state": {"method": "r²SCAN+U", "program": "dft", "energy_above_hull_meV_per_atom": 13, "magnetic_order": "ferromagnetic", "kind_of_order_is_decided_in_this_method": false}, "notes_on_the_results": {"notes": ["Electrons, whose edge lies at the zone-boundary point k = (1, 0, 0): 9.16 mₑ along a, 19.3 along b and 180 normal to the ab plane, with a harmonic mean of 18.0. Their density-of-states mass, that of one band with both spins which would hold as many carriers as all their valleys do, is 10.0 mₑ. At the edge's own wavevector, the next band of its spin lies 0.11 eV higher. Among the states within 0.1 eV of the edge, that vertical distance falls to zero. The other spin's edge lies about 0.96 eV higher.", "HSE06 puts the conduction bottom at zone-boundary point k = (0, 0, 0.5), so the electrons' masses may differ from these.", "The gap of these bands, 1.47 eV, is well under HSE06's, 2.46, so their edges may be other states than the real ones, or have other shapes.", "The remaining notes are on the crystal's structure and ground state.", "The magnetic order is undecided, since the lowest states are too close to rank with confidence.", "The gap depends on the order: in r²SCAN+U and on the same k-points, another state, with opposed spins and no net moment, has a gap that is 0.15 eV wider."]}, "run_times": {"this_property": ["r²SCAN+U single point with band energies, 6 runs (9 atoms, 144 k-points, spin-polarised): from 62 s (bands at 320 k-points) to 2.6 min (bands at 294 k-points) on 16 vCPUs, summing to 11 min.", "BoltzTraP2, band interpolation and Boltzmann transport (9 atoms, 8 bands, 355 irreducible k-points): 6 s on 4 vCPUs (AMD EPYC).", "Together these used 2.9 vCPU-hours."]}}